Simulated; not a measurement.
{"formula": "Ag2HgSiSe2S2", "space_group": "C2", "property": "band gap", "method": {"name": "HSE06, without phonons or spin–orbit coupling, but for the values that name the coupling", "program": "dft", "known_error": "In our tests on 80 compounds of Cu or Ag, HSE06 missed the measured gap by 0.35 eV on average, and was usually too narrow."}, "notes": ["HSE06's band edges were sought on its k-mesh, at points where the ground state's bands lie at or near their edges, and where its own levels pointed to a narrower gap. So a place that symmetry doesn't fix is usually taken from those bands, and is only rough.", "The change that spin–orbit coupling makes to the gap is from HSE06 made self-consistent with it.", "Coordinates of k are in the reciprocal axes of the conventional cell."], "structure": {"cell": {"a": 13.01, "b": 5.686, "c": 5.719, "beta": 115.34}, "sites": [["Ag", "4c", 0.2474, 0, 0.2932], ["Hg", "2a", 0, 0.567, 0], ["Si", "2b", 0, 0.0476, 0.5], ["Se", "4c", 0.1254, 0.8135, 0.8263], ["S", "4c", 0.1044, 0.2489, 0.3724]], "relaxed_in": "r²SCAN", "starting_structure": "a calculated one from the Open Quantum Materials Database"}, "values": {"band_gap_eV": 1.26, "gap_type": "indirect", "valence_top_at": "near k = (0, 0.44, 0.5)", "conduction_bottom_at": "Γ", "least_direct_gap_eV": 1.42, "least_direct_gap_at": "Γ", "band_gap_with_spin_orbit_eV": 1.24, "least_direct_gap_with_spin_orbit_eV": 1.37}, "ground_state": {"method": "r²SCAN", "program": "dft", "energy_above_hull_meV_per_atom": 37, "band_gap_eV": 0.65, "band_gap_with_spin_orbit_eV": 0.62, "magnetic_order": "none"}, "run_times": {"this_property": ["HSE06 single point with band energies, 2 runs (8 atoms): 11 s (16 k-points, bands at 1 k-point) and 32 s (75 k-points, bands at 3 k-points) on 16 vCPUs (AMD EPYC).", "HSE06+SOC single point with band energies (8 atoms, 16 k-points, bands at 1 k-point): 69 s on 16 vCPUs (AMD EPYC).", "Together these used 30 vCPU-minutes."]}}